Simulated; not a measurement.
{"series": "Loss of Me from MMe2(cod) as a radical, in the gas", "what_changes": "the central atom, M", "about": "These values are gathered from the members' own records, and the series may have further members that aren't given here. A pair of members is compared in the methods that have both. The methods disagree on it if two put it in opposite orders, each by more than any stated margin, and it's otherwise too close to tell if one is within that margin. Signs are counted likewise. A percentage is null where the mean size is within the margin. Agreement between methods doesn't show that they're right.", "quantities": [{"quantity": "the reaction's enthalpy at 298 K, in kJ/mol", "methods_and_checks": ["Single points, in Gaussian bases, on PBE0-D3(BJ) structures, with shared vibrational and spin–orbit terms. CCSD(T) is in a triple-zeta basis, with MP2's correction to quadruple zeta. A member may never have been made. The check that follows covers only the members that are marked as within it. On 30 measured transition metals' bond enthalpies (nearly all to F, Cl or methyl, and none of them to Zr or Hf), ωB97M-V is off by a mean of 18 kJ/mol (4.8%), and passes the marks that were set beforehand."], "members": [{"member": "NiMe2(cod)", "note": "It's within the check. ωB97M-V's reaction energy is 39 kJ/mol below CCSD(T)'s 231 (both electronic), so the main value is unsure. CCSD(T) is unsure for NiMe2(cod), whose T1 diagnostic is 0.044. Its own record has more doubts. ", "ωB97M-V": 174.2, "PBE0-D3(BJ)": 166.9, "r²SCAN-D4": 199.7, "ωB97M(2)": 264.3, "CCSD(T)": 213.5}, {"member": "PdMe2(cod)", "ωB97M-V": 235.1, "PBE0-D3(BJ)": 230.9, "r²SCAN-D4": 228.8, "ωB97M(2)": 251.6, "CCSD(T)": 249.7}, {"member": "PtMe2(cod)", "ωB97M-V": 298.7, "PBE0-D3(BJ)": 292.3, "r²SCAN-D4": 280.4, "ωB97M(2)": 309.3, "CCSD(T)": 300.9}], "agreement": {"margin": 4.0, "all methods": {"on_each_member's_sign": {"agree": 3, "disagree": 0}, "on_each_pair's_order": {"agree": 2, "disagree": 1}}, "PBE0-D3(BJ) against ωB97M-V": {"on_each_member's_sign": {"agree": 3, "disagree": 0}, "on_each_pair's_order": {"agree": 3, "disagree": 0}, "mean_difference": -5.97, "mean_absolute_difference_as_percent_of_the_mean_size": 2.5, "mean_absolute_difference_in_changes_between_members_as_percent_of_their_mean_size": 2.5}, "r²SCAN-D4 against ωB97M-V": {"on_each_member's_sign": {"agree": 3, "disagree": 0}, "on_each_pair's_order": {"agree": 3, "disagree": 0}, "mean_difference": 0.3, "mean_absolute_difference_as_percent_of_the_mean_size": 7.1, "mean_absolute_difference_in_changes_between_members_as_percent_of_their_mean_size": 35.2}, "ωB97M(2) against ωB97M-V": {"on_each_member's_sign": {"agree": 3, "disagree": 0}, "on_each_pair's_order": {"agree": 2, "disagree": 1}, "mean_difference": 39.1, "mean_absolute_difference_as_percent_of_the_mean_size": 16.6, "mean_absolute_difference_in_changes_between_members_as_percent_of_their_mean_size": 63.9}, "CCSD(T) against ωB97M-V": {"on_each_member's_sign": {"agree": 3, "disagree": 0}, "on_each_pair's_order": {"agree": 3, "disagree": 0}, "mean_difference": 18.7, "mean_absolute_difference_as_percent_of_the_mean_size": 7.9, "mean_absolute_difference_in_changes_between_members_as_percent_of_their_mean_size": 29.8}}}, {"quantity": "the length of the bond that breaks, in Å", "methods_and_checks": ["Relaxed in PBE0-D3(BJ), in the DFT code. On 33 measured gas-phase bond lengths, PBE0-D3(BJ) is off by a mean of 0.009 Å (0.5%), and passes the marks that were set beforehand."], "members": [{"member": "NiMe2(cod)", "PBE0-D3(BJ)": 1.921}, {"member": "PdMe2(cod)", "PBE0-D3(BJ)": 2.043}, {"member": "PtMe2(cod)", "PBE0-D3(BJ)": 2.052}]}]}